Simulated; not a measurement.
{"formula": "CaCo2RhSi2", "space_group": "Imma", "property": "electric field gradients and quadrupole couplings", "method": {"name": "r²SCAN", "program": "dft", "known_error": "In our tests on 74 crystals, 83 quadrupole couplings of various elements lay typically 10% from the measured ones, and within 25% four times in five, though small ones can be far off."}, "notes": ["The gradients are for atoms at rest. Vzz is the tensor's principal value of largest size. A coupling is the size of eQVzz/h, for the isotope's tabulated quadrupole moment Q (Stone, IAEA, INDC(NDS)-0833, 2021).", "The remaining notes are on the crystal's structure and ground state.", "r²SCAN puts the magnetic metals Cr, Fe and Co too low in energy beside many of their compounds, so one that has been made can seem unstable, most of all where that element is among its competing phases."], "caution": "Some of these results are doubtful; see the notes after them.", "structure": {"cell": {"a": 6.754, "b": 9.547, "c": 5.288}, "sites": [["Ca", "4e", 0, 0.25, 0.7214], ["Co", "8f", 0.2839, 0, 0], ["Rh", "4c", 0.25, 0.25, 0.25], ["Si", "8h", 0, 0.0674, 0.1986]], "relaxed_in": "r²SCAN", "starting_structure": "a calculated one, made by putting other elements into a structure from the Materials Project or the Crystallography Open Database and relaxing it with the learned potential PET-OMat"}, "values": {"sites": {"Ca": {"Vzz_1e21_V_per_m2": 2.88, "asymmetry": 0.02, "isotope": "43Ca", "quadrupole_coupling_size_MHz": 2.84, "highest_NQR_line_MHz": 0.609}, "Co": {"Vzz_1e21_V_per_m2": -2.23, "asymmetry": 0.99, "isotope": "59Co", "quadrupole_coupling_size_MHz": 22.6, "highest_NQR_line_MHz": 4.34}, "Rh": {"Vzz_1e21_V_per_m2": 4.56, "asymmetry": 0.91}, "Si": {"Vzz_1e21_V_per_m2": -3.17, "asymmetry": 0.74}}}, "ground_state": {"method": "r²SCAN", "program": "dft", "energy_above_hull_meV_per_atom": 50, "magnetic_order": "none"}, "notes_on_the_results": {"notes": ["By Löwdin's projections, Co's d orbitals hold 8.05 electrons, and dxy + dx²−y² − (dxz + dyz)/2 − dz² is +0.02, with z along the axis of Vzz. These counts move charge from anions to cations, so they compare only between sites with like neighbours, and to about 0.03 electron. A positive imbalance makes Vzz more positive, but uneven p orbitals, which aren't counted, often outweigh it.", "At Ca, Rh and Si, a coarser mesh of k-points may change the gradient by up to a quarter, or by 0.04 × 10²¹ V/m² where it is small.", "Where the asymmetry is near 1, Vzz's sign and axis say little."]}, "run_times": {"this_property": ["r²SCAN single point with electric field gradients, 2 runs (12 atoms): 11 s (576 k-points) and 20 s (1,152 k-points) on 16 vCPUs (AMD EPYC).", "r²SCAN single point (12 atoms, 576 k-points): 10 s on 16 vCPUs (AMD EPYC).", "Together these used 11 vCPU-minutes."]}}